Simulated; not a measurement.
{"formula": "InCl", "space_group": "P2_13", "property": "a calculation that gave no result", "of": "relaxed structure and ground state", "method": {"name": "HSE06", "program": "VASP 6.6.1", "in_general": "The crystal is relaxed with density functional theory in VASP, a plane-wave PAW code, using HSE06, a hybrid functional with a quarter of exact exchange at short range, with spin. DFT starts from a learned potential's guess (PET-MAD or PET-OMat) where that lies near the starting structure, and from the starting structure too where the guess goes far. A few collinear magnetic orders are tried wherever a moment survives, and the relaxation keeps the starting symmetry unless such an order lowers it. All this is at 0 K, for perfectly ordered crystals, without zero-point energy, spin–orbit coupling, a Hubbard U or long-range dispersion forces. VASP gives the energies, forces and stresses, and our own optimiser moves the atoms and the cell, with the stress corrected for the finite cutoff."}, "notes": ["Its times may leave out other runs that it had begun."], "structure": {"relaxed_in": null, "starting_structure": "a measured one from the Crystallography Open Database", "before_relaxation": {"space_group": "P2_13", "cell": {"a": 12.368}, "sites": [["In", "4a", 0.032, 0.032, 0.032], ["In", "4a", 0.469, 0.469, 0.469], ["In", "12b", 0.028, 0.752, 0.778], ["In", "12b", 0.0292, 0.7487, 0.2788], ["Cl", "4a", 0.2029, 0.2029, 0.2029], ["Cl", "4a", 0.7983, 0.7983, 0.7983], ["Cl", "12b", 0.004, 0.304, 0.9472], ["Cl", "12b", 0.0097, 0.3025, 0.45]]}}, "notes_on_the_results": {"notes": ["It was stopped before it finished."]}, "run_times": {"this_calculation": ["The learned potential PET-MAD, first guess at the structure, which DFT may not use (64 atoms): 14 s on 4 vCPUs (AMD EPYC).", "VASP, r²SCAN single point (64 atoms, 4 k-points, spin-polarised, light settings): 36 min on 16 vCPUs (AMD EPYC).", "The learned potential PET-OMat, finite-difference Hessian to precondition DFT's relaxation (64 atoms): 15 s on 4 vCPUs (AMD EPYC).", "VASP, r²SCAN relaxation, unfinished (64 atoms, 4 k-points): 6.0 h on 16 vCPUs (AMD EPYC).", "Together these used 106 vCPU-hours."]}}